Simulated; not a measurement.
{"formula": "Tl2UCl6", "space_group": "C2/m", "property": "magnetic ground state among collinear orders", "method": {"name": "r²SCAN+U (U = 1 eV on uranium)", "program": "dft", "known_error": "On oxides and halides of Ce and uranium we have tested it on only two measured magnets, which are too few to give its error."}, "notes": ["The moments are spins alone, and a site's is that within a sphere whose radius is about 0.4 of its atom's shortest bond.", "The values with spin–orbit coupling rest on a further run, with no atom moved and the spins started along c. All the others leave it out. A small change in an actinide's spin doesn't show that the coupling matters little.", "The moments on uranium are the spins alone, without the orbital moment, which opposes the spin and is usually as large or larger. The real moments on uranium, and their order, may be quite different, or they may vanish.", "In our tests on UO₂, CeO₂ and CeF₃, the gap in r²SCAN+U was about 1 to 3 eV too narrow (against the measured gaps in Chen and Kaltsoyannis, J. Phys. Chem. C 126, 11426, 2022; Lukens et al., Chemical Science, 2023; and Itoh et al., Journal of Luminescence, 2009).", "With spin–orbit coupling a gap in r²SCAN+U is usually too narrow, so it needn't be nearer the real one than the gap without."], "caution": "Some of these results are doubtful; see the notes after them.", "values": {"magnetic_order": "ferromagnetic", "kind_of_order_is_decided_in_this_method": false, "net_moment_μB_per_formula_unit": 2.0, "magnetisation_T": 0.082, "site_moments_μB": {"U": 1.88}, "with_spin_orbit": {"sizes_of_spin_moments_μB": {"U": 1.76}, "net_spin_moment_μB_per_formula_unit": 1.9}, "without_it_on_the_same_k_points": {"sizes_of_spin_moments_μB": {"U": 1.88}, "net_spin_moment_μB_per_formula_unit": 2.0}, "list_of_orders": [{"order": "spins opposed in all of the U–U pairs at 6.34 Å and none at 7.18 Å", "energy_meV_per_magnetic_atom": -0.7}, {"order": "spins opposed in all of the U–U pairs at 6.34 Å and half at 7.18 Å", "energy_meV_per_magnetic_atom": -0.7}, {"order": "spins opposed in none of the U–U pairs at 6.34 Å and half at 7.18 Å", "energy_meV_per_magnetic_atom": -0.7}, {"order": "spins opposed in all of the U–U pairs at 6.34 Å and all at 7.18 Å", "energy_meV_per_magnetic_atom": -0.7}, {"order": "parallel spins", "energy_meV_per_magnetic_atom": 0}]}, "structure": {"cell": {"a": 12.377, "b": 7.271, "c": 6.341, "beta": 95.2}, "sites": [["Tl", "4i", 0.3219, 0, 0.7381], ["U", "2a", 0, 0, 0], ["Cl", "4i", 0.1426, 0, 0.3298], ["Cl", "8j", 0.1144, 0.2556, 0.8254]], "relaxed_in": "r²SCAN+U (U = 1 eV on uranium)", "starting_structure": "a calculated one from the Open Quantum Materials Database"}, "ground_state": {"method": "r²SCAN+U", "program": "dft", "energy_above_hull_meV_per_atom": 10}, "notes_on_the_results": {"notes": ["By their coarse meshes of k-points, the list's energies can be several meV off.", "The lowest orders that were compared lie within 1 meV per magnetic atom of each other, so in this method the crystal would order only below about 10 K, if at all, unless other pairs of spins couple more strongly.", "The crystal's relaxation moved far from the starting structure.", "Started from a learned potential's guess instead, DFT relaxes the crystal into another form, with space group C2/m and 31.62 Å³ per atom, which is 3 meV per atom lower. That form is ferromagnetic, with moments of up to 1.88 μB within atomic spheres.", "The crystal lies 10 meV per atom above another structure of this formula, one from Alexandria in space group P2_1/c.", "The magnetic order is undecided, since the lowest states are too close to rank with confidence. One of them has opposed spins and no net moment, and the values are for another.", "This is the lowest state found from 11 collinear starts. The list's distances and energies, per U, are from rougher runs with fewer k-points, on the structure relaxed from parallel spins. With the full k-points, and relaxed only where that promised a gain, the best other state lies within 0.1 meV per U of it. In the rougher runs, an opposed order at −0.7 meV per U has a gap in r²SCAN+U that is 0.06 eV wider than parallel spins'. The list leaves out further states, from −0.7 up.", "The electrons with a U may settle in several states, and this is the lowest that a search found in this cell."]}}